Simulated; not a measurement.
{"formula": "Na2USnSe4", "space_group": "P2/m", "property": "effective masses", "method": {"name": "r²SCAN+rVV10 without spin–orbit coupling or phonons, as the bare bands' conductivity masses, averaged over each edge's carriers at 300 K", "program": "The DFT code and BoltzTraP2 26.3.1"}, "notes": ["A carrier's mass is the harmonic mean over directions.", "The distance to the next band is the least at one k-point, among the states within 0.1 eV of the edge.", "The moments are held in their order, which a real crystal may have lost at 300 K. Another order, even of nearly the same energy, can halve or double a heavy mass.", "Values are capped at 50 mₑ. A heavier mass is only rough, and the interpolation's noise can make it far too light.", "In reality an actinide's 5f bands are much changed by spin–orbit coupling and by correlation, which are left out, so the figures for any edge that is made of them are only a rough guide.", "The remaining notes are on the crystal's structure and ground state.", "A partly filled 5f shell has several states in r²SCAN, and a calculation can end in one that is up to 0.1 eV per atom above the lowest, with another gap and another ranking of the magnetic orders.", "The ground state's moments on uranium are the spins alone, without the orbital moments that spin–orbit coupling brings. The real moments on uranium, and their order, may be quite different, or they may vanish.", "r²SCAN puts the filled 5f levels of uranium too high and the empty ones too low, so the real gap may be much wider than r²SCAN's.", "With spin–orbit coupling a gap in r²SCAN+rVV10 is usually too narrow, so it needn't be nearer the real one than the gap without.", "r²SCAN+rVV10 can choose the wrong magnetic order, or give one to a crystal that really has none."], "caution": "Some of these results are doubtful; see the notes after them.", "values": {"electron_mass_mₑ": 10, "electron_masses_by_direction_mₑ": {"along b": 3.6, "at 5° from [101]": "over 50", "at 7° from [10−1]": "over 50"}, "electron_density_of_states_mass_mₑ": 7.7, "effective_density_of_conduction_states_at_300_K_per_cm3": 5.3e+20, "distance_to_the_next_conduction_band_of_its_spin_eV": 0.13, "hole_mass_mₑ": 1.9, "hole_masses_by_direction_mₑ": {"along b": 0.63, "at 6° from the normal to the ab plane": 30, "at 6° from a": "over 50"}, "hole_density_of_states_mass_mₑ": 5.0, "effective_density_of_valence_states_at_300_K_per_cm3": 2.8e+20, "distance_to_the_next_valence_band_of_its_spin_eV": 0.03}, "structure": {"cell": {"a": 7.139, "b": 4.213, "c": 7.404, "beta": 109.33}, "sites": [["Na", "1a", 0, 0, 0], ["Na", "1f", 0, 0.5, 0.5], ["U", "1e", 0.5, 0.5, 0], ["Sn", "1g", 0.5, 0, 0.5], ["Se", "2m", 0.2659, 0, 0.7639], ["Se", "2n", 0.2662, 0.5, 0.2371]], "relaxed_in": "r²SCAN+rVV10", "starting_structure": "a calculated one from the Alexandria database"}, "ground_state": {"method": "r²SCAN+rVV10", "program": "dft", "energy_above_hull_meV_per_atom": 25, "magnetic_order": "antiferromagnetic"}, "notes_on_the_results": {"notes": ["Electrons: 3.57 mₑ along b, 130 at 5° from [101] and 200 at 7° from [10−1], with a harmonic mean of 10.3. Their density-of-states mass, with all bands and valleys, is 7.65 mₑ. At the edge's own wavevector, the next band of its spin lies 0.19 eV higher. Among the states within 0.1 eV of the edge, that vertical distance falls to about 0.13 eV.", "Holes: 0.63 mₑ along b, 29.9 at 6° from the normal to the ab plane and over 130 at 6° from a, with a harmonic mean of 1.85. Their density-of-states mass, with all bands and valleys, is 5.01 mₑ. At the edge's own wavevector, the next band of its spin lies 0.10 eV lower. Among the states within 0.1 eV of the edge, that vertical distance falls to about 0.03 eV.", "The gap of these bands, 0.65 eV, is well under HSE06's, 1.48, so their edges may be other states than the real ones, or have other shapes.", "The magnetic cell is twice as large as the crystal's primitive cell. That folds the bands, so the next band can be the same one, brought from another wavevector."], "on_the_method": {"known_error": "We have no test on magnets or on bands as narrow as its electrons', whose masses depend strongly on the functional, and whose real carriers often hop as small polarons."}}, "run_times": {"this_property": ["r²SCAN+rVV10 single point with band energies, 7 runs (16 atoms, 100 k-points, spin-polarised): from 18 s (bands at 42 k-points) to 2.5 min (bands at 320 k-points) on 16 vCPUs, summing to 9.3 min.", "BoltzTraP2, band interpolation and Boltzmann transport (16 atoms, 14 bands, 675 irreducible k-points): 19 s on 4 vCPUs (Intel Xeon).", "Together these used 2.5 vCPU-hours."]}}